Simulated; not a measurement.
{"material": "amorphous Si₉₁B₉ oxynitride with 38% N", "family": "silicate glasses and oxynitrides", "design": {"base": "Si", "second": "B", "second_percent": 9, "third": null, "third_percent": 0, "fourth": null, "fourth_percent": 0, "nitrogen": 38}, "nominal_atomic_percent": {"B": 3.41, "N": 23.62, "O": 38.54, "Si": 34.43}, "method": "One cell of this glass, which learned potentials quenched from the melt and DFT then relaxed. One cell's values scatter about the glass's. Springs kept the hot anions from pairing. So fast a quench leaves more disorder than a real glass has, and the composition may really crystallise or unmix. VASP then calculated the cells in r²SCAN+rVV10 at one k-point, without spin. A cell counts as relaxed if no force is over 0.15 eV/Å. A learned potential proposes how the ions follow a strain or a field, and directions in which it slides are pinned. That can leave one cell's modulus a fifth too high. The moduli are Voigt's averages, an upper bound. Neighbours are counted within 1.32 times the cation's usual distance to its three nearest anions, and their means are over the cations. The mean bond length averages each kind of bond's median. The formation energy is from the elements' crystals and molecules, whose runs had their own cutoff and k-meshes, with no correction. The electrons' responses are plain r²SCAN's. The spectrum is of independent electrons on a finer mesh, with the empty bands raised by HSE06's shift. Tauc's line is fitted where α is 30,000 to 200,000 per cm, and no gap is given where it ends well below the cells' lowest transitions. The index is at 633 nm, from ε∞ in a finite field, with that spectrum's dispersion.", "check_against_measurements": {"summary": "Against measurements on dense films and bulk glasses of oxides and oxynitrides, this method's mean error, and its root-mean-square error in a change, were: density 1% low and 5% (45 cases); Young's modulus 18% low and 21% (29 cases); index 1% high and 3% (34 cases); dielectric constant κ 3% low and 37% (76 cases); Tauc gap 13% low and 23% (31 cases, and 1 with no value). Over amorphous materials of all sorts, they were 1% high and 2% for 50 bond lengths, and 1% high and 13% for 53 coordination numbers. No formation energy or thermal conductivity was compared.", "properties": {"density": {"bar": "met", "least_change_taken_as_resolved": "12%"}, "Young's modulus": {"bar": "missed, with an error in a change of 21% (23% among films), against a bar of 11% and 64% for predicting no change", "least_change_taken_as_resolved": "26%"}, "refractive index": {"bar": "missed, with an error in a change of 4.1% among films, against a bar of 3.5% and 19% for predicting no change", "least_change_taken_as_resolved": "7%"}, "dielectric constant κ": {"bar": "missed, with an error in a change of 37% (45% among films), against a bar of 15% and 90% for predicting no change", "least_change_taken_as_resolved": "57%"}, "Tauc gap": {"bar": "missed, with an error in a change of 23%, against a bar of 9% and 39% for predicting no change", "least_change_taken_as_resolved": "26%"}, "mean bond length": {"bar": "missed, with an error in a change of 2.7% among films, against a bar of 2% and 22% for predicting no change", "least_change_taken_as_resolved": "4%"}, "mean coordination number": {"bar": "missed, with an error in a change of 13% (15% among films), against a bar of 10% and 69% for predicting no change", "least_change_taken_as_resolved": "17%"}}}, "caution": "Some of these results are doubtful; see the notes after them.", "atoms_in_the_cell": {"B": 3, "N": 23, "O": 38, "Si": 34}, "density_g_per_cm3": 2.685, "youngs_modulus_gpa": 122.91, "mean_coordination": 3.865, "mean_bond_length_angstrom": 1.655, "formation_energy_ev_per_atom": -2.071, "bulk_modulus_gpa": 66.441, "shear_modulus_gpa": 51.57, "failures": [], "structure_from_the_learned_potential": {"cubic_cell_side_angstrom": 10.593, "positions_angstrom": {"B": [[6.992, 6.424, 0.025], [4.33, 0.464, 10.123], [10.39, 0.423, 3.631]], "N": [[7.288, 10.553, 0.234], [3.091, 8.928, 4.184], [8.808, 8.508, 1.612], [6.142, 5.62, 0.995], [6.625, 5.875, 9.169], [8.589, 9.059, 9.307], [1.168, 5.978, 4.472], [2.644, 8.0, 9.464], [5.776, 2.745, 5.139], [0.623, 7.499, 0.218], [7.528, 7.555, 7.07], [9.517, 4.275, 4.19], [0.472, 4.961, 7.168], [8.796, 1.567, 9.237], [9.803, 8.259, 6.53], [7.296, 2.895, 0.781], [10.209, 1.778, 3.63], [6.413, 3.163, 7.908], [4.831, 4.012, 2.36], [9.367, 4.112, 9.421], [8.714, 2.504, 6.253], [10.39, 9.739, 3.478], [5.317, 1.508, 9.97]], "O": [[1.542, 1.53, 1.859], [8.029, 8.959, 4.499], [5.668, 1.08, 2.18], [9.745, 6.711, 8.648], [5.863, 0.223, 4.812], [2.304, 2.46, 10.124], [2.614, 3.448, 7.691], [6.93, 4.522, 3.43], [0.849, 2.9, 5.54], [4.3, 4.881, 4.871], [8.437, 6.615, 4.579], [3.574, 0.439, 0.659], [0.958, 3.977, 2.578], [1.196, 10.224, 5.847], [10.145, 6.154, 2.302], [4.112, 10.205, 9.116], [7.778, 0.063, 2.869], [0.651, 9.256, 8.349], [4.332, 4.227, 9.391], [3.251, 6.038, 0.82], [0.36, 2.27, 7.943], [8.462, 6.332, 0.309], [5.091, 8.028, 8.221], [6.907, 0.354, 8.049], [3.224, 9.264, 6.928], [4.43, 6.803, 2.893], [1.223, 10.397, 10.491], [1.794, 5.138, 9.61], [5.042, 7.384, 5.259], [9.918, 2.56, 0.994], [7.355, 4.729, 5.891], [2.818, 6.301, 6.59], [5.264, 5.672, 7.203], [3.361, 0.868, 5.184], [9.583, 0.214, 7.09], [4.78, 1.275, 7.158], [5.618, 9.035, 3.019], [6.571, 7.827, 0.088]], "Si": [[1.183, 8.892, 9.838], [2.767, 9.898, 5.447], [6.455, 4.123, 1.646], [7.077, 3.184, 6.303], [6.22, 6.963, 7.934], [8.865, 2.881, 10.392], [9.681, 7.098, 1.087], [9.453, 1.72, 7.663], [8.927, 7.954, 8.037], [8.105, 5.08, 4.504], [8.8, 9.394, 3.093], [2.134, 6.622, 10.389], [2.763, 3.783, 9.297], [5.699, 4.589, 8.573], [7.98, 0.072, 9.256], [8.395, 7.877, 5.602], [1.34, 5.93, 6.036], [9.894, 2.813, 4.959], [0.212, 5.183, 3.4], [7.748, 8.898, 0.315], [2.109, 1.063, 0.445], [0.342, 2.528, 2.229], [4.464, 8.15, 3.818], [4.877, 1.279, 5.543], [4.575, 5.737, 1.724], [10.165, 5.195, 8.607], [1.138, 3.341, 7.051], [6.204, 10.524, 3.253], [3.712, 8.823, 8.387], [4.287, 6.123, 5.887], [5.314, 3.962, 4.006], [5.836, 1.558, 8.332], [0.118, 9.656, 6.87], [6.415, 1.346, 0.745]]}}, "structure_relaxed_by_dft": {"cubic_cell_side_angstrom": 10.585, "positions_angstrom": {"B": [[6.985, 6.418, 0.024], [4.327, 0.459, 10.114], [10.395, 0.413, 3.648]], "N": [[7.279, 10.545, 0.231], [3.072, 8.918, 4.178], [8.802, 8.504, 1.614], [6.142, 5.617, 0.997], [6.626, 5.87, 9.161], [8.585, 9.055, 9.297], [1.191, 5.976, 4.466], [2.642, 7.993, 9.447], [5.77, 2.743, 5.139], [0.622, 7.489, 0.214], [7.518, 7.554, 7.057], [9.52, 4.275, 4.189], [0.473, 4.961, 7.165], [8.778, 1.569, 9.234], [9.788, 8.26, 6.504], [7.296, 2.887, 0.792], [10.213, 1.771, 3.638], [6.41, 3.157, 7.901], [4.829, 4.016, 2.36], [9.365, 4.109, 9.432], [8.715, 2.509, 6.255], [10.367, 9.722, 3.502], [5.314, 1.504, 9.967]], "O": [[1.547, 1.508, 1.869], [7.997, 8.965, 4.492], [5.656, 1.086, 2.186], [9.731, 6.71, 8.627], [5.859, 0.221, 4.817], [2.311, 2.45, 10.127], [2.621, 3.446, 7.691], [6.929, 4.501, 3.434], [0.866, 2.908, 5.539], [4.293, 4.879, 4.875], [8.409, 6.618, 4.56], [3.571, 0.417, 0.663], [0.973, 3.967, 2.578], [1.196, 10.237, 5.847], [10.137, 6.139, 2.3], [4.097, 10.206, 9.096], [7.769, 0.073, 2.858], [0.649, 9.223, 8.329], [4.342, 4.216, 9.392], [3.265, 6.029, 0.8], [0.363, 2.27, 7.942], [8.458, 6.329, 0.317], [5.086, 8.02, 8.202], [6.895, 0.347, 8.035], [3.226, 9.261, 6.91], [4.413, 6.796, 2.889], [1.21, 10.393, 10.467], [1.805, 5.127, 9.61], [5.047, 7.381, 5.244], [9.921, 2.547, 0.999], [7.357, 4.727, 5.888], [2.82, 6.312, 6.592], [5.262, 5.666, 7.193], [3.352, 0.879, 5.164], [9.577, 0.214, 7.105], [4.763, 1.279, 7.154], [5.605, 9.031, 3.007], [6.561, 7.825, 0.083]], "Si": [[1.176, 8.88, 9.824], [2.762, 9.898, 5.434], [6.454, 4.12, 1.65], [7.076, 3.178, 6.297], [6.217, 6.957, 7.928], [8.863, 2.874, 10.393], [9.677, 7.094, 1.091], [9.444, 1.726, 7.667], [8.921, 7.959, 8.02], [8.105, 5.076, 4.498], [8.787, 9.391, 3.089], [2.136, 6.617, 10.376], [2.772, 3.774, 9.3], [5.703, 4.58, 8.57], [7.969, 0.071, 9.244], [8.37, 7.879, 5.589], [1.332, 5.95, 6.037], [9.9, 2.813, 4.961], [0.229, 5.179, 3.396], [7.739, 8.893, 0.316], [2.111, 1.051, 0.45], [0.352, 2.516, 2.235], [4.447, 8.147, 3.808], [4.867, 1.281, 5.54], [4.574, 5.728, 1.723], [10.133, 5.189, 8.589], [1.144, 3.342, 7.055], [6.194, 10.518, 3.254], [3.712, 8.822, 8.371], [4.285, 6.127, 5.883], [5.296, 3.952, 4.008], [5.824, 1.555, 8.327], [0.115, 9.651, 6.856], [6.409, 1.346, 0.75]]}}, "notes_on_the_results": {"known_limit": "Over the 6 cells of amorphous Si₉₁B₉ oxynitride with 38% N, 5 of the 20 B atoms have only two neighbours. The learned potential's fast quench often leaves such atoms, so boron's coordination here, and the properties that depend on it, needn't be a real glass's."}, "run_times": ["melt and quench on the learned potential PET-MAD-S 1.6 (with VASP's single points, to correct its pressure), 6 runs (98 to 100 atoms): 4,871 to 7,073 s each on 4 vCPUs (AMD EPYC).", "r²SCAN+rVV10 relaxation in VASP, 6 runs (98 to 100 atoms): 173 to 538 s each on 16 vCPUs (AMD EPYC, Intel Xeon).", "r²SCAN response to a field in VASP, 4 runs (98 to 100 atoms): 645 to 1,635 s each on 16 vCPUs (AMD EPYC, Intel Xeon).", "r²SCAN+rVV10 force constants in VASP, 4 runs (98 to 100 atoms): 393 to 530 s each on 16 vCPUs (AMD EPYC, Intel Xeon).", "r²SCAN+rVV10 elastic constants in VASP, 6 runs (98 to 100 atoms): 638 to 1,692 s each on 16 vCPUs (AMD EPYC, Intel Xeon).", "HSE06 levels in VASP, 4 runs (98 to 100 atoms): 102 to 399 s each on 16 vCPUs (AMD EPYC, Intel Xeon).", "r²SCAN optical spectrum in VASP, 4 runs (98 to 100 atoms): 294 to 815 s each on 16 vCPUs (AMD EPYC, Intel Xeon).", "r²SCAN response to a field in VASP (again, by damped steps, as the Born charges had missed their sum rule), 2 runs (98 to 100 atoms): 1,176 to 2,741 s each on 16 vCPUs (Intel Xeon)."]}